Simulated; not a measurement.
{"material": "amorphous Hf₀.₅Si₀.₅O₁.₄₅N₀.₃₆ on Si", "family": "amorphous insulators on silicon, germanium and other cubic channels", "design": {"channel": "Si", "host": "Hf", "guest": "Si", "share": 0.5, "nitrogen": 0.2}, "what": "one periodic stack of amorphous Hf₀.₅Si₀.₅O₁.₄₅N₀.₃₆ and Si(001), with two interfaces", "formula": "Hf21N18O73Si109", "method": "A stack is periodic, with two abrupt interfaces on Si(001), and has no native oxide, interlayer, hydrogen or fixed charge. The insulator has just enough extra anions to take the electrons of the faces' cut bonds. The insulator was melted and quenched between the faces by the learned potential PET-MAD, with every mass set to 25 u, under restraints that keep the channel whole, its back bonds free of anions, the anions apart and the film unpolarised. Then r²SCAN relaxed it for up to about eight steps at one k-point, with the channel's inner planes held, and lined up the two sides by the potentials at their atoms. The insulator's edges are medians over 6 cells of the glass alone, which PET-MAD quenched and r²SCAN relaxed. They are from PBE0 with 1/ε∞ of exact exchange, in one snapshot of PET-MAD's zero-point and 300 K vibrations. The channel's edges are HSE06's at r²SCAN's lattice, with the valence edge raised as spin–orbit coupling raises r²SCAN's. The code is our DFT code, but for the channel's lattice and spin–orbit shift and the glass's ε∞, which are VASP's.", "check_against_measurements": {"summary": "This method failed its check, against internal photoemission from one group on 12 channels and photoemission from seven groups on silicon. Between channels, a change in the insulator's conduction edge over the channel's valence edge was 0.68 eV off (root mean square), where 0.5 was allowed and predicting no change gives 0.70. A change of insulator was 0.69 eV off for electrons, against 0.64, and 0.87 for holes, against 0.92. Without silica, both were about twice as far off as predicting no change. Against internal photoemission, the conduction edges of insulators other than silica lay 0.5 eV too low on silicon, on average, and 0.5 eV too high on germanium. Barriers for holes were 0.7 eV too high on average, and Al₂O₃'s and HfO₂'s on silicon 0.9 to 2.3 eV too high. Nine of the alloy channels weren't compared, SiGe among them. The channel's gap, which the barrier for electrons subtracts, is unchecked, as are the density, the permittivity and the bonds.", "properties": {}}, "caveats": ["The potential feels no long-range field, and it sets where the ions near the interface end up, and so the interface's dipole. Melting eight pairs again in r²SCAN moved their mean barriers by up to 0.7 eV, and the standard errors leave that out.", "A stack has a gap if r²SCAN gives it over 0.3 eV at its one k-point. The others are averaged in, and the mean is unsound if they are the majority.", "By our own rule, a cell is partly crystallised if its cations' strongest Bragg peak is over half a perfect crystal's. Glassy ones have 0.15 to 0.4 of it, and some lie between.", "The hybrid's gaps of these glasses can miss those of real films by about 2 eV either way. Silica's is 9.9 eV against a measured 8.9 (Afanas'ev and Stesmans, 2000)."], "against_photoemission": "This very pair wasn't compared. In the check's Si₀.₅₇Hf₀.₄₃O₁.₂₆N₀.₄₉ on Si, the insulator's conduction edge over the channel's valence edge is 0.38 eV above one group's measured value, and the barrier for holes is 0.60 eV above one group's measured value. Nitrogen moves the valence edge, and this design may miss by another amount.", "this_stack": {"electron_barrier_ev": 2.499, "hole_barrier_ev": 2.183, "r2scan_gap_at_one_k_point_ev": 0.476}, "mean_of_all_stacks": {"electron_barrier_ev": 1.778, "hole_barrier_ev": 2.904, "percent_with_a_gap": 80.0}, "partly_crystallised": false, "strongest_bragg_peak_of_the_cations": 0.226, "mean_atom_of_the_channel_faces": {"bonds_to_insulator_anions": 1.875, "bonds_to_insulator_cations": 0.0, "bonds_along_the_face": 0.125, "share_with_under_four_bonds": 0.062}, "largest_force_left_ev_angstrom": 0.122, "quench_ps": 13.8, "structure_from_learned_potential": {"lattice_angstrom": [[10.88, 0.0, 0.0], [0.0, 10.88, 0.0], [0.0, 0.0, 31.381]], "sites_fractional": [["Si", 0.0128, 0.0285, 0.4309], ["Si", 0.2153, 0.2403, 0.4336], ["Si", 0.9758, 0.4748, 0.4303], ["Si", 0.2861, 0.7768, 0.416], ["Si", 0.4497, 0.9972, 0.4468], ["Si", 0.7649, 0.2754, 0.4244], ["Si", 0.5731, 0.5425, 0.4411], ["Si", 0.708, 0.7308, 0.4377], ["Si", 0.12, 0.3774, 0.3864], ["Si", 0.3697, 0.1329, 0.3946], ["Si", 0.1189, 0.8823, 0.3885], ["Si", 0.3934, 0.6178, 0.3853], ["Si", 0.621, 0.3913, 0.387], ["Si", 0.8756, 0.1292, 0.3854], ["Si", 0.613, 0.8924, 0.3981], ["Si", 0.8666, 0.633, 0.394], ["Si", 0.0009, 0.2512, 0.3435], ["Si", 0.2536, 0.005, 0.3473], ["Si", 0.9962, 0.7496, 0.3479], ["Si", 0.2528, 0.5016, 0.346], ["Si", 0.4972, 0.2523, 0.3485], ["Si", 0.7454, 0.9965, 0.3483], ["Si", 0.5082, 0.762, 0.3472], ["Si", 0.7546, 0.5069, 0.3458], ["Si", 0.125, 0.125, 0.3034], ["Si", 0.375, 0.375, 0.3034], ["Si", 0.125, 0.625, 0.3034], ["Si", 0.375, 0.875, 0.3034], ["Si", 0.625, 0.125, 0.3034], ["Si", 0.875, 0.375, 0.3034], ["Si", 0.625, 0.625, 0.3034], ["Si", 0.875, 0.875, 0.3034], ["Si", 0.0, 0.0, 0.26], ["Si", 0.25, 0.25, 0.26], ["Si", 0.0, 0.5, 0.26], ["Si", 0.25, 0.75, 0.26], ["Si", 0.5, 0.0, 0.26], ["Si", 0.75, 0.25, 0.26], ["Si", 0.5, 0.5, 0.26], ["Si", 0.75, 0.75, 0.26], ["Si", 0.125, 0.375, 0.2167], ["Si", 0.375, 0.125, 0.2167], ["Si", 0.125, 0.875, 0.2167], ["Si", 0.375, 0.625, 0.2167], ["Si", 0.625, 0.375, 0.2167], ["Si", 0.875, 0.125, 0.2167], ["Si", 0.625, 0.875, 0.2167], ["Si", 0.875, 0.625, 0.2167], ["Si", 0.0, 0.25, 0.1733], ["Si", 0.25, 0.0, 0.1733], ["Si", 0.0, 0.75, 0.1733], ["Si", 0.25, 0.5, 0.1733], ["Si", 0.5, 0.25, 0.1733], ["Si", 0.75, 0.0, 0.1733], ["Si", 0.5, 0.75, 0.1733], ["Si", 0.75, 0.5, 0.1733], ["Si", 0.125, 0.125, 0.13], ["Si", 0.375, 0.375, 0.13], ["Si", 0.125, 0.625, 0.13], ["Si", 0.375, 0.875, 0.13], ["Si", 0.625, 0.125, 0.13], ["Si", 0.875, 0.375, 0.13], ["Si", 0.625, 0.625, 0.13], ["Si", 0.875, 0.875, 0.13], ["Si", 0.0008, 0.9954, 0.082], ["Si", 0.2557, 0.2457, 0.09], ["Si", 0.0033, 0.4963, 0.085], ["Si", 0.2458, 0.7532, 0.0844], ["Si", 0.5017, 0.9978, 0.0855], ["Si", 0.7603, 0.2409, 0.0837], ["Si", 0.5071, 0.4933, 0.089], ["Si", 0.7552, 0.7465, 0.0865], ["Si", 0.133, 0.3601, 0.0458], ["Si", 0.3741, 0.1277, 0.0444], ["Si", 0.1225, 0.8702, 0.034], ["Si", 0.3803, 0.6193, 0.0489], ["Si", 0.6332, 0.3713, 0.0445], ["Si", 0.8797, 0.116, 0.0334], ["Si", 0.6289, 0.8701, 0.0432], ["Si", 0.8814, 0.6239, 0.0411], ["Si", 0.0395, 0.229, 0.9947], ["Si", 0.2325, 0.0331, 0.9977], ["Si", 0.9794, 0.7494, 0.9874], ["Si", 0.2859, 0.4671, 0.0082], ["Si", 0.4898, 0.2677, 0.0028], ["Si", 0.7639, 0.9584, 0.9927], ["Si", 0.5179, 0.721, 0.0044], ["Si", 0.7301, 0.5194, 0.0013], ["Si", 0.9528, 0.0464, 0.6472], ["Si", 0.6094, 0.4238, 0.5266], ["Hf", 0.3832, 0.2666, 0.7369], ["O", 0.9765, 0.702, 0.7686], ["N", 0.8125, 0.8536, 0.7177], ["O", 0.8859, 0.9177, 0.6368], ["O", 0.2006, 0.8523, 0.7501], ["O", 0.3426, 0.4755, 0.646], ["O", 0.9602, 0.0704, 0.6975], ["O", 0.5498, 0.2133, 0.96], ["N", 0.183, 0.8674, 0.8398], ["N", 0.2534, 0.322, 0.4807], ["N", 0.6665, 0.0157, 0.7663], ["Hf", 0.8515, 0.2903, 0.7998], ["Hf", 0.3443, 0.1814, 0.5398], ["Hf", 0.3747, 0.8883, 0.7135], ["Si", 0.3624, 0.8598, 0.9363], ["O", 0.4274, 0.5316, 0.4606], ["O", 0.4707, 0.3654, 0.516], ["O", 0.2387, 0.5228, 0.9614], ["Si", 0.8885, 0.0871, 0.874], ["N", 0.2131, 0.5633, 0.8755], ["Si", 0.7536, 0.8825, 0.6196], ["O", 0.0977, 0.01, 0.6314], ["Si", 0.7307, 0.9017, 0.9023], ["O", 0.5205, 0.2106, 0.8635], ["O", 0.3651, 0.0654, 0.7208], ["O", 0.301, 0.6724, 0.6978], ["Hf", 0.2251, 0.1159, 0.6674], ["O", 0.3863, 0.2303, 0.6602], ["O", 0.1922, 0.297, 0.8983], ["O", 0.2549, 0.5151, 0.5202], ["O", 0.727, 0.5612, 0.8579], ["O", 0.2576, 0.0737, 0.8842], ["Hf", 0.5186, 0.0646, 0.6513], ["Si", 0.3598, 0.4404, 0.4935], ["Si", 0.6368, 0.1591, 0.7474], ["O", 0.9308, 0.9591, 0.4652], ["O", 0.7597, 0.7752, 0.4836], ["O", 0.6079, 0.5366, 0.5593], ["O", 0.0258, 0.1241, 0.8879], ["Si", 0.3967, 0.5527, 0.688], ["N", 0.004, 0.678, 0.938], ["O", 0.3329, 0.9779, 0.9637], ["O", 0.7098, 0.7506, 0.9018], ["O", 0.5923, 0.165, 0.6977], ["Si", 0.1552, 0.2055, 0.7726], ["O", 0.6823, 0.3026, 0.5416], ["O", 0.6867, 0.7596, 0.6409], ["O", 0.6397, 0.9674, 0.8665], ["O", 0.6496, 0.7458, 0.8201], ["Hf", 0.0047, 0.1833, 0.5618], ["Si", 0.1399, 0.4223, 0.5076], ["O", 0.0715, 0.3506, 0.544], ["N", 0.9776, 0.9815, 0.5548], ["O", 0.8724, 0.3705, 0.4404], ["N", 0.3692, 0.8675, 0.4442], ["O", 0.0193, 0.2481, 0.7794], ["O", 0.6936, 0.3368, 0.8264], ["N", 0.3422, 0.9629, 0.6478], ["O", 0.472, 0.0875, 0.5777], ["O", 0.4946, 0.6333, 0.879], ["Si", 0.132, 0.9274, 0.7925], ["O", 0.8694, 0.9402, 0.8865], ["O", 0.1923, 0.8416, 0.5729], ["N", 0.4456, 0.7487, 0.9577], ["O", 0.7735, 0.6347, 0.7378], ["O", 0.3989, 0.9813, 0.815], ["O", 0.6188, 0.6165, 0.9906], ["Si", 0.5492, 0.305, 0.8244], ["Si", 0.1166, 0.9678, 0.5757], ["O", 0.8713, 0.8552, 0.9801], ["O", 0.1776, 0.2712, 0.6359], ["O", 0.9011, 0.4649, 0.7935], ["Hf", 0.8596, 0.0119, 0.7496], ["O", 0.3917, 0.4439, 0.7233], ["O", 0.7802, 0.4889, 0.954], ["O", 0.1152, 0.1323, 0.4475], ["O", 0.0084, 0.3389, 0.9616], ["N", 0.2688, 0.296, 0.79], ["N", 0.19, 0.0984, 0.5579], ["O", 0.2155, 0.5688, 0.7788], ["N", 0.452, 0.0613, 0.4964], ["O", 0.6667, 0.0022, 0.6215], ["O", 0.1877, 0.2083, 0.7209], ["O", 0.0058, 0.679, 0.6927], ["O", 0.4608, 0.4278, 0.828], ["Hf", 0.8354, 0.6197, 0.8034], ["N", 0.6843, 0.9766, 0.9463], ["O", 0.7904, 0.174, 0.8993], ["Hf", 0.1036, 0.7238, 0.8782], ["Si", 0.5409, 0.0024, 0.5381], ["N", 0.1433, 0.1315, 0.9657], ["Hf", 0.637, 0.7573, 0.7082], ["Hf", 0.8354, 0.9192, 0.5191], ["O", 0.501, 0.8068, 0.7538], ["Si", 0.3072, 0.96, 0.855], ["N", 0.5106, 0.855, 0.5536], ["Hf", 0.1029, 0.4401, 0.9203], ["Hf", 0.5962, 0.7061, 0.5828], ["Si", 0.6291, 0.6719, 0.8647], ["Hf", 0.6184, 0.1342, 0.9095], ["O", 0.0512, 0.4971, 0.4749], ["O", 0.939, 0.6873, 0.8527], ["O", 0.8818, 0.192, 0.5161], ["O", 0.988, 0.9306, 0.7833], ["Si", 0.1567, 0.1543, 0.9096], ["O", 0.9571, 0.4553, 0.8852], ["O", 0.1797, 0.0668, 0.7897], ["O", 0.7611, 0.819, 0.5717], ["N", 0.6904, 0.042, 0.5271], ["O", 0.7805, 0.2122, 0.7474], ["O", 0.9203, 0.1643, 0.6179], ["Si", 0.7346, 0.1865, 0.5137], ["Hf", 0.856, 0.5856, 0.908], ["Hf", 0.567, 0.9161, 0.8058], ["O", 0.6535, 0.479, 0.4808], ["O", 0.8636, 0.1133, 0.8242], ["Hf", 0.1477, 0.6761, 0.7361], ["O", 0.4368, 0.6983, 0.6123], ["N", 0.531, 0.2405, 0.7747], ["Si", 0.8945, 0.7245, 0.7238], ["O", 0.6941, 0.2124, 0.4642], ["O", 0.3919, 0.3757, 0.9876], ["O", 0.4071, 0.8985, 0.8888], ["O", 0.2435, 0.7709, 0.9223], ["O", 0.5432, 0.906, 0.6847], ["Hf", 0.3609, 0.8497, 0.5954], ["Si", 0.3114, 0.337, 0.6299], ["Hf", 0.2845, 0.4553, 0.8206], ["O", 0.5313, 0.6154, 0.6882], ["O", 0.3511, 0.3186, 0.5815], ["Hf", 0.3533, 0.6149, 0.9191]]}, "structure_after_r2scan": {"lattice_angstrom": [[10.88, 0.0, 0.0], [0.0, 10.88, 0.0], [0.0, 0.0, 31.381]], "sites_fractional": [["Si", 0.0081, 0.0311, 0.4315], ["Si", 0.2115, 0.2362, 0.4323], ["Si", 0.9742, 0.4735, 0.431], ["Si", 0.2745, 0.7856, 0.4238], ["Si", 0.4527, 0.9944, 0.4467], ["Si", 0.7656, 0.2751, 0.4258], ["Si", 0.5894, 0.5358, 0.4427], ["Si", 0.713, 0.7268, 0.4382], ["Si", 0.113, 0.3732, 0.3867], ["Si", 0.3684, 0.1307, 0.3953], ["Si", 0.1162, 0.8867, 0.3887], ["Si", 0.3598, 0.6307, 0.3841], ["Si", 0.6237, 0.3906, 0.387], ["Si", 0.8702, 0.1281, 0.3857], ["Si", 0.6124, 0.8861, 0.3996], ["Si", 0.8686, 0.6327, 0.3947], ["Si", 0.9964, 0.2475, 0.3434], ["Si", 0.2537, 0.0051, 0.3472], ["Si", 0.9973, 0.749, 0.3482], ["Si", 0.2455, 0.4925, 0.3457], ["Si", 0.4963, 0.2514, 0.349], ["Si", 0.7422, 0.993, 0.3485], ["Si", 0.5055, 0.7547, 0.3495], ["Si", 0.7567, 0.5067, 0.3458], ["Si", 0.125, 0.125, 0.3034], ["Si", 0.375, 0.375, 0.3034], ["Si", 0.125, 0.625, 0.3034], ["Si", 0.375, 0.875, 0.3034], ["Si", 0.625, 0.125, 0.3034], ["Si", 0.875, 0.375, 0.3034], ["Si", 0.625, 0.625, 0.3034], ["Si", 0.875, 0.875, 0.3034], ["Si", 0.0, 0.0, 0.26], ["Si", 0.25, 0.25, 0.26], ["Si", 0.0, 0.5, 0.26], ["Si", 0.25, 0.75, 0.26], ["Si", 0.5, 0.0, 0.26], ["Si", 0.75, 0.25, 0.26], ["Si", 0.5, 0.5, 0.26], ["Si", 0.75, 0.75, 0.26], ["Si", 0.125, 0.375, 0.2167], ["Si", 0.375, 0.125, 0.2167], ["Si", 0.125, 0.875, 0.2167], ["Si", 0.375, 0.625, 0.2167], ["Si", 0.625, 0.375, 0.2167], ["Si", 0.875, 0.125, 0.2167], ["Si", 0.625, 0.875, 0.2167], ["Si", 0.875, 0.625, 0.2167], ["Si", 0.0, 0.25, 0.1733], ["Si", 0.25, 0.0, 0.1733], ["Si", 0.0, 0.75, 0.1733], ["Si", 0.25, 0.5, 0.1733], ["Si", 0.5, 0.25, 0.1733], ["Si", 0.75, 0.0, 0.1733], ["Si", 0.5, 0.75, 0.1733], ["Si", 0.75, 0.5, 0.1733], ["Si", 0.125, 0.125, 0.13], ["Si", 0.375, 0.375, 0.13], ["Si", 0.125, 0.625, 0.13], ["Si", 0.375, 0.875, 0.13], ["Si", 0.625, 0.125, 0.13], ["Si", 0.875, 0.375, 0.13], ["Si", 0.625, 0.625, 0.13], ["Si", 0.875, 0.875, 0.13], ["Si", 0.9992, 0.9968, 0.0826], ["Si", 0.2556, 0.2462, 0.0905], ["Si", 0.0016, 0.4982, 0.0862], ["Si", 0.244, 0.7548, 0.0854], ["Si", 0.5011, 0.9987, 0.0865], ["Si", 0.7591, 0.242, 0.0844], ["Si", 0.5057, 0.4936, 0.0893], ["Si", 0.7533, 0.7483, 0.0869], ["Si", 0.1294, 0.3619, 0.048], ["Si", 0.3755, 0.1279, 0.0454], ["Si", 0.1211, 0.8719, 0.0352], ["Si", 0.376, 0.6206, 0.0504], ["Si", 0.6319, 0.371, 0.045], ["Si", 0.8772, 0.1183, 0.0344], ["Si", 0.625, 0.8722, 0.044], ["Si", 0.8812, 0.6262, 0.0421], ["Si", 0.0389, 0.2305, 0.9975], ["Si", 0.2341, 0.0323, 0.0], ["Si", 0.9748, 0.7561, 0.989], ["Si", 0.2791, 0.469, 0.0108], ["Si", 0.4856, 0.2703, 0.0037], ["Si", 0.7587, 0.964, 0.9943], ["Si", 0.5134, 0.7222, 0.0064], ["Si", 0.728, 0.5229, 0.0041], ["Si", 0.9587, 0.0399, 0.6446], ["Si", 0.6044, 0.4203, 0.529], ["Hf", 0.3883, 0.2612, 0.7378], ["O", 0.9724, 0.6931, 0.7725], ["N", 0.8104, 0.8396, 0.719], ["O", 0.8892, 0.9113, 0.637], ["O", 0.1927, 0.8473, 0.7507], ["O", 0.3475, 0.4712, 0.6457], ["O", 0.9725, 0.0596, 0.6953], ["O", 0.5363, 0.2215, 0.9585], ["N", 0.1788, 0.8685, 0.8406], ["N", 0.2549, 0.3217, 0.4781], ["N", 0.6733, 0.0139, 0.7685], ["Hf", 0.8632, 0.2884, 0.7958], ["Hf", 0.3495, 0.1789, 0.5381], ["Hf", 0.371, 0.8846, 0.7131], ["Si", 0.3568, 0.8579, 0.9375], ["O", 0.435, 0.5275, 0.4537], ["O", 0.4684, 0.3677, 0.5132], ["O", 0.2288, 0.5215, 0.9639], ["Si", 0.8864, 0.1016, 0.8826], ["N", 0.2091, 0.5626, 0.8769], ["Si", 0.7562, 0.875, 0.6204], ["O", 0.1027, 0.0072, 0.6284], ["Si", 0.7182, 0.914, 0.9041], ["O", 0.5831, 0.2652, 0.8615], ["O", 0.365, 0.0589, 0.7236], ["O", 0.2971, 0.6642, 0.699], ["Hf", 0.2248, 0.1143, 0.6665], ["O", 0.3892, 0.2261, 0.662], ["O", 0.1909, 0.2963, 0.9014], ["O", 0.2616, 0.518, 0.5156], ["O", 0.7206, 0.5691, 0.862], ["O", 0.2587, 0.0734, 0.8872], ["Hf", 0.5207, 0.0589, 0.6519], ["Si", 0.3619, 0.4406, 0.4877], ["Si", 0.6426, 0.1554, 0.7481], ["O", 0.926, 0.9629, 0.4661], ["O", 0.763, 0.7688, 0.4847], ["O", 0.5985, 0.5294, 0.5629], ["O", 0.0283, 0.1193, 0.8935], ["Si", 0.3945, 0.5477, 0.6887], ["N", 0.999, 0.6875, 0.9395], ["O", 0.3299, 0.9777, 0.9646], ["O", 0.7, 0.7623, 0.9042], ["O", 0.5907, 0.1569, 0.6994], ["Si", 0.1577, 0.1995, 0.7709], ["O", 0.6717, 0.296, 0.5442], ["O", 0.6873, 0.7549, 0.6425], ["O", 0.629, 0.9863, 0.8689], ["O", 0.6212, 0.7553, 0.8256], ["Hf", 0.0093, 0.185, 0.5619], ["Si", 0.1452, 0.4227, 0.5062], ["O", 0.0851, 0.3505, 0.5443], ["N", 0.9795, 0.9834, 0.5541], ["O", 0.8709, 0.3704, 0.4429], ["N", 0.3829, 0.8564, 0.4486], ["O", 0.0147, 0.2208, 0.7727], ["O", 0.7106, 0.4036, 0.8048], ["N", 0.3437, 0.9639, 0.6485], ["O", 0.4661, 0.0654, 0.5777], ["O", 0.4931, 0.6217, 0.8859], ["Si", 0.1278, 0.9256, 0.7926], ["O", 0.8576, 0.9529, 0.8885], ["O", 0.1985, 0.8416, 0.5713], ["N", 0.4361, 0.7482, 0.9609], ["O", 0.7696, 0.6214, 0.7435], ["O", 0.3972, 0.9913, 0.8182], ["O", 0.6176, 0.6205, 0.9942], ["Si", 0.5746, 0.3427, 0.8171], ["Si", 0.1209, 0.9667, 0.5725], ["O", 0.8664, 0.8613, 0.9823], ["O", 0.1845, 0.2687, 0.6336], ["O", 0.9483, 0.4504, 0.7994], ["Hf", 0.8612, 0.0023, 0.7451], ["O", 0.3885, 0.4374, 0.7236], ["O", 0.7776, 0.4937, 0.9568], ["O", 0.1104, 0.1327, 0.4493], ["O", 0.0063, 0.3393, 0.9642], ["N", 0.2658, 0.2943, 0.7906], ["N", 0.1959, 0.0975, 0.556], ["O", 0.2129, 0.569, 0.7804], ["N", 0.4584, 0.0611, 0.4962], ["O", 0.6698, 0.9953, 0.623], ["O", 0.1946, 0.2082, 0.7201], ["O", 0.9972, 0.6631, 0.6961], ["O", 0.4649, 0.4455, 0.8212], ["Hf", 0.8381, 0.5817, 0.8066], ["N", 0.6769, 0.9877, 0.9488], ["O", 0.7984, 0.1843, 0.9131], ["Hf", 0.0981, 0.7231, 0.8788], ["Si", 0.5457, 0.9944, 0.5365], ["N", 0.1454, 0.1343, 0.9697], ["Hf", 0.6332, 0.753, 0.7095], ["Hf", 0.8361, 0.9136, 0.5199], ["O", 0.4973, 0.8112, 0.7547], ["Si", 0.3029, 0.9596, 0.8566], ["N", 0.5194, 0.846, 0.5503], ["Hf", 0.0966, 0.4384, 0.9216], ["Hf", 0.5958, 0.703, 0.5834], ["Si", 0.6194, 0.6769, 0.8686], ["Hf", 0.6228, 0.153, 0.9096], ["O", 0.0505, 0.4968, 0.4755], ["O", 0.9346, 0.6789, 0.8542], ["O", 0.8808, 0.2036, 0.5191], ["O", 0.9817, 0.936, 0.7851], ["Si", 0.1595, 0.1538, 0.9136], ["O", 0.9465, 0.4575, 0.8898], ["O", 0.1828, 0.0621, 0.7888], ["O", 0.7641, 0.8128, 0.5727], ["N", 0.6954, 0.04, 0.5287], ["O", 0.7871, 0.2034, 0.7449], ["O", 0.9239, 0.1619, 0.6178], ["Si", 0.7348, 0.1862, 0.5153], ["Hf", 0.8501, 0.5938, 0.911], ["Hf", 0.5613, 0.9216, 0.8072], ["O", 0.6583, 0.4797, 0.4851], ["O", 0.8552, 0.1498, 0.8353], ["Hf", 0.1425, 0.6703, 0.7366], ["O", 0.4378, 0.7122, 0.6133], ["N", 0.5434, 0.2466, 0.7752], ["Si", 0.8891, 0.7092, 0.7284], ["O", 0.6946, 0.2134, 0.4659], ["O", 0.387, 0.3794, 0.9914], ["O", 0.4008, 0.8913, 0.8895], ["O", 0.2356, 0.7715, 0.924], ["O", 0.5423, 0.9011, 0.6854], ["Hf", 0.3676, 0.8628, 0.5923], ["Si", 0.3207, 0.3317, 0.6296], ["Hf", 0.2852, 0.4561, 0.8205], ["O", 0.529, 0.6103, 0.6901], ["O", 0.3708, 0.3074, 0.5826], ["Hf", 0.3439, 0.6136, 0.922]]}, "definitions": "The barrier for holes is the channel's valence edge less the insulator's, and that for electrons is the insulator's conduction edge less the channel's. By our own rule, the glass's valence edge passes over one filled level for every 20 anions, which in oxides usually puts it 0.2 to 0.7 eV under the highest, and with nitrogen can put it further. Its conduction edge passes over up to as many empty levels that are spread over fewer than ten atoms.", "run_times": ["r²SCAN and HSE06 on the channel's crystal in our DFT code (8 atoms): 26 s on 16 vCPUs (Intel Xeon).", "melt, quench and vibrations of the glass with PET-MAD, 6 runs (107 atoms): 2,197 to 2,683 s each on 4 vCPUs (AMD EPYC).", "r²SCAN relaxation of the glass in our DFT code, 6 runs (107 atoms): 166 to 1,080 s each on 16 vCPUs (AMD EPYC, Intel Xeon).", "levels of the glass in our DFT code, once with HSE06 and twice with dielectric-dependent PBE0, 6 runs (107 atoms): 377 to 903 s each on 16 vCPUs (AMD EPYC, Intel Xeon).", "melt and quench of the insulator on the channel with PET-MAD, 10 runs (221 atoms): 871 to 4,599 s each on 16 vCPUs (AMD EPYC).", "r²SCAN relaxation of the stack in our DFT code, 10 runs (221 atoms): 162 to 414 s each on 16 vCPUs (AMD EPYC, Intel Xeon)."]}